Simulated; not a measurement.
{"formula": "KPb2Br5", "space_group": "I4/mcm", "property": "phonon spectrum", "method": {"name": "harmonic phonons by finite displacements in r²SCAN+rVV10", "program": "The DFT code for the forces and phonopy 4.13 for the interpolation, with our own scripts for the force constants and sums", "known_error": "In our tests of r²SCAN on insulators without moments, the highest optical frequency at Γ, without any longitudinal shift, was typically 1.3% from the measured one (91 crystals) and the entropy at 298 K 1.2% (62), with nine in ten within about 6 and 4%, but one soft polar mode was 30% too low."}, "notes": ["The force constants are from frozen waves at 4 distinct wavevectors, on a superlattice that is at least 16 Å across.", "The LO–TO splitting is from Born charges and ε∞ found by perturbation theory with r²SCAN.", "The optical frequencies at Γ are without the shift of the longitudinal modes.", "The sums over the modes are given whether or not the crystal survives to each temperature, and leave out anharmonicity and thermal expansion.", "An instability between the calculated wavevectors could be missed, as could a weak one to a uniform strain.", "The Debye temperature is that of a Debye spectrum with the same mean frequency, and can lie far from the usual one, which rests on the sound waves.", "The dispersion's lines are in the reciprocal axes of the conventional cell, and run from Γ up to the wave that doubles the primitive cell. A point with * is interpolated, which is least sure for the lowest branches, and can make a real mode imaginary. At ζ = 0 the longitudinal modes have their shift for that direction.", "Wavevectors q are in the reciprocal axes of the conventional cell.", "The vibrations are calculated without spin–orbit coupling, which can shift them with such heavy atoms.", "The remaining notes are on the crystal's structure and ground state.", "Without spin–orbit coupling, the gap in r²SCAN+rVV10 of a halide of Tl or Pb is typically about 10% too narrow.", "With spin–orbit coupling a gap in r²SCAN+rVV10 is usually too narrow, so it needn't be nearer the real one than the gap without."], "structure": {"cell": {"a": 8.353, "c": 14.127}, "sites": [["K", "4a", 0, 0, 0.25], ["Pb", "8h", 0.1622, 0.6622, 0], ["Br", "4c", 0, 0, 0], ["Br", "16l", 0.156, 0.656, 0.3596]], "relaxed_in": "r²SCAN+rVV10", "starting_structure": "a calculated one from the Materials Cloud three-dimensional crystals database, as copied in the data set Massive Atomic Diversity"}, "values": {"has_imaginary_modes": false, "highest_frequency_cm-1": 157, "optical_frequencies_at_gamma_cm-1": [33, 33, 33, 39, 41, 41, 43, 52, 52, 58, 58, 62, 66, 66, 71, 71, 71, 71, 72, 76, 81, 81, 81, 81, 85, 87, 87, 88, 91, 93, 98, 101, 101, 103, 104, 118, 118, 120, 120, 122, 137, 138, 139, 139, 148], "highest_longitudinal_frequency_at_gamma_cm-1": 155, "frequencies_at_zone_boundary_cm-1": {"q = (0, 0, 1)": [21, 21, 32, 33, 35, 35, 35, 43, 45, 45, 50, 50, 57, 60, 60, 65, 65, 67, 72, 73, 75, 75, 78, 80, 81, 81, 81, 86, 86, 89, 89, 89, 92, 105, 105, 107, 107, 108, 114, 114, 114, 121, 121, 133, 138, 138, 153, 157], "q = (1/2, 0, 1/2)": [25, 25, 32, 32, 35, 35, 42, 42, 48, 48, 54, 54, 56, 56, 60, 60, 64, 64, 69, 69, 74, 74, 75, 75, 83, 83, 86, 86, 90, 90, 94, 94, 96, 96, 104, 104, 113, 113, 117, 117, 120, 120, 134, 134, 137, 137, 149, 149], "q = (1/2, 1/2, 0)": [28, 28, 29, 31, 34, 36, 36, 41, 41, 43, 49, 53, 59, 59, 59, 62, 64, 66, 66, 74, 76, 77, 80, 81, 81, 81, 86, 87, 88, 90, 92, 94, 98, 100, 109, 110, 111, 112, 115, 117, 121, 125, 125, 126, 127, 138, 148, 157]}, "dispersion_cm-1": {"(ζ, 0, 0)": {"ζ = 0": [0, 0, 0, 33, 33, 33, 39, 41, 43, 50, 52, 58, 58, 62, 64, 66, 66, 71, 71, 71, 72, 76, 76, 81, 81, 81, 85, 87, 87, 88, 91, 93, 98, 99, 101, 103, 104, 117, 118, 120, 120, 122, 132, 137, 138, 139, 148, 154], "ζ = 1/2*": [24, 26, 31, 32, 33, 36, 41, 42, 45, 51, 52, 55, 55, 57, 58, 61, 62, 65, 71, 71, 71, 75, 77, 80, 81, 81, 85, 87, 87, 91, 94, 95, 100, 100, 103, 103, 113, 114, 116, 117, 118, 127, 127, 134, 137, 142, 143, 152], "ζ = 1": [21, 21, 32, 33, 35, 35, 35, 43, 45, 45, 50, 50, 57, 60, 60, 65, 65, 67, 72, 73, 75, 75, 78, 80, 81, 81, 81, 86, 86, 89, 89, 89, 92, 105, 105, 107, 107, 108, 114, 114, 114, 121, 121, 133, 138, 138, 153, 157]}, "(ζ, ζ, 0)": {"ζ = 0": [0, 0, 0, 33, 33, 33, 39, 41, 43, 50, 52, 58, 58, 62, 64, 66, 66, 71, 71, 71, 72, 76, 76, 81, 81, 81, 85, 87, 87, 88, 91, 93, 98, 99, 101, 103, 104, 117, 118, 120, 120, 122, 132, 137, 138, 139, 148, 154], "ζ = 1/4*": [18, 19, 29, 29, 36, 37, 38, 43, 43, 43, 46, 56, 57, 57, 57, 64, 66, 66, 68, 75, 75, 77, 79, 80, 81, 82, 85, 87, 87, 88, 90, 96, 97, 101, 101, 108, 108, 115, 117, 118, 121, 129, 131, 133, 133, 135, 148, 155], "ζ = 1/2": [28, 28, 29, 31, 34, 36, 36, 41, 41, 43, 49, 53, 59, 59, 59, 62, 64, 66, 66, 74, 76, 77, 80, 81, 81, 81, 86, 87, 88, 90, 92, 94, 98, 100, 109, 110, 111, 112, 115, 117, 121, 125, 125, 126, 127, 138, 148, 157]}, "(0, 0, ζ)": {"ζ = 0": [0, 0, 0, 33, 33, 33, 39, 41, 41, 43, 52, 52, 58, 58, 62, 66, 66, 71, 71, 71, 71, 74, 76, 81, 81, 81, 81, 85, 87, 87, 91, 93, 98, 101, 101, 103, 104, 115, 118, 118, 120, 120, 122, 137, 139, 139, 148, 155], "ζ = 1/2*": [15, 15, 24, 33, 34, 34, 35, 42, 42, 43, 51, 51, 58, 61, 65, 65, 67, 68, 68, 71, 74, 75, 76, 79, 79, 82, 86, 86, 86, 88, 88, 92, 98, 101, 103, 103, 106, 113, 116, 116, 118, 121, 121, 135, 138, 138, 151, 156], "ζ = 1": [21, 21, 32, 33, 35, 35, 35, 43, 45, 45, 50, 50, 57, 60, 60, 65, 65, 67, 72, 73, 75, 75, 78, 80, 81, 81, 81, 86, 86, 89, 89, 89, 92, 105, 105, 107, 107, 108, 114, 114, 114, 121, 121, 133, 138, 138, 153, 157]}}, "density_of_states": {"bin_width_cm-1": 10, "percent_of_modes": [0, 1, 5, 8, 8, 7, 11, 10, 13, 8, 6, 9, 5, 5, 2, 3]}, "mean_frequency_cm-1": 81, "mean_frequency_by_element_cm-1": {"K": 84, "Pb": 58, "Br": 90}, "debye_temperature_of_the_mean_frequency_K": 156, "widest_gap_cm-1": 0, "zero_point_energy_meV_per_atom": 15.1, "vibrational_free_energy_meV_per_atom": {"50 K": 13, "100 K": 3, "200 K": -32, "298 K": -80, "600 K": -270, "1000 K": -582}, "vibrational_entropy_J_per_K_mol_atoms": {"50 K": 11.8, "100 K": 25.3, "200 K": 41.4, "298 K": 51.1, "600 K": 68.4, "1000 K": 81.2}, "isochoric_heat_capacity_J_per_K_mol_atoms": {"50 K": 16.1, "100 K": 22.0, "200 K": 24.1, "298 K": 24.6, "600 K": 24.9, "1000 K": 24.9}, "isochoric_specific_heat_at_298_K_J_per_g_K": 0.23, "mean_on_site_force_constant_N_per_m": {"K": 17, "Pb": 54, "Br": 43}, "rms_displacement_along_one_axis_at_298_K_Å": {"K": 0.187, "Pb": 0.152, "Br": 0.15}, "rms_displacement_along_one_axis_at_0_K_Å": {"K": 0.074, "Pb": 0.043, "Br": 0.053}, "rms_displacement_by_axis_at_298_K_Å": {"K": {"c": 0.175, "perpendicular to c": 0.193}, "Pb": {"c": 0.176, "perpendicular to c": 0.139}, "Br": {"c": 0.156, "perpendicular to c": 0.147}}}, "ground_state": {"method": "r²SCAN+rVV10", "program": "dft", "energy_above_hull_meV_per_atom": 0, "magnetic_order": "none"}, "notes_on_the_results": {"notes": ["The zone's boundary is listed only where a wave doubles the cell. The softest mode there has 74% of its kinetic energy on Pb and 26% on Br, and moves the atoms mostly perpendicular to c. Pb moves furthest.", "The spectrum has no gap wider than 6 cm⁻¹."]}, "run_times": {"this_property": ["r²SCAN+rVV10 single point (16 atoms, 4×4×4 k-mesh): 18 s on 4 vCPUs (AMD EPYC).", "r²SCAN+rVV10 single point, 35 runs: from 11 s (16 atoms, 4×4×4 k-mesh) to 32 s (32 atoms, 32 k-points) on 16 vCPUs, summing to 14 min.", "r²SCAN DFPT permittivity and Born charges with their ground state (16 atoms, 3×3×3 k-mesh, further k-points of its own for the field's response): 9 s on 16 vCPUs (AMD EPYC).", "phonopy, phonon spectrum and thermal properties from given force constants (16 atoms): 3 s on 4 vCPUs (AMD EPYC).", "phonopy, phonon density of states from given force constants (16 atoms): 2 s on 4 vCPUs (AMD EPYC).", "phonopy, phonon dispersion from given force constants (16 atoms): 2 s on 4 vCPUs (AMD EPYC).", "Together these used 3.8 vCPU-hours."]}}